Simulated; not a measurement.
{"formula": "RbNa2RhH6", "space_group": "P-3m1", "property": "relaxed structure and formation energy", "method": {"name": "r²SCAN", "program": "dft", "known_error": "On compounds other than oxides and halides in our tests, it missed measured formation enthalpies by 0.06 eV per atom and volumes by 1.6% on average. Its competing phases and elements may have used any of our builds. Put on one zero, their energies agreed within 0.13 meV per atom in nine of ten, but about one magnetic run in fifty ended in another state."}, "notes": ["A learned potential took the relaxation's first steps, and DFT finished it. No distortion of lower symmetry was looked for, except any that an order of spins or orbitals brings, so the crystal may be unstable against one.", "The hull is built from a list of measured and predicted phases of these elements, in the same method. Most of those were relaxed by a learned potential and then loosely by DFT, which in a few left the potential's cell as it was.", "In our tests the cohesive energies of 22 transition metals missed by 0.4 eV per atom on average, and a compound carries its elements' errors in proportion.", "The formation energy leaves out zero-point energy, which matters with so much hydrogen.", "The formation energy is relative to bcc Rb, bcc Na, fcc Rh and H₂ molecules.", "Our list of phases has no other structure of this formula, so none was compared.", "The gap in r²SCAN is typically 20 to 30% too narrow, by our tests."], "values": {"formation_energy_eV_per_atom": -0.369, "energy_above_hull_meV_per_atom": 41, "cohesive_energy_eV_per_atom": 2.6, "band_gap_eV": 2.73, "gap_is_direct": false, "least_direct_gap_eV": 2.86, "density_g_per_cm3": 2.35, "volume_Å3_per_atom": 16.96, "magnetic_order": "none", "dimensions_of_bonding": 3, "is_polar": false, "nearest_neighbours_Å": {"Rh–H": 1.66, "Na–H": 2.26, "Rb–H": 2.82}, "neighbours": {"Rb": "6 H at 2.82 Å", "Na": "9 H (3 at 2.26 and 6 at 2.71 Å)", "Rh": "6 H at 1.66 Å [RhH₆ octahedron]", "H": "1 Rh at 1.66 Å, 3 Na (1 at 2.26 and 2 at 2.71 Å) and 1 Rb at 2.82 Å"}, "shortest_distances_of_other_pairs_Å": {"Na–Rh": 3.1, "Na–Na": 3.19, "Rb–Rh": 3.48}, "lowest_mixture_of_other_formulas": [{"formula": "Na3RhH6", "space_group": "Pnma", "share_of_atoms": 0.5, "formation_energy_eV_per_atom": -0.415, "structure_is_from": "the Materials Project"}, {"formula": "Rb2NaRhH6", "space_group": "P-3m1", "share_of_atoms": 0.5, "formation_energy_eV_per_atom": -0.406, "structure_is_from": "Alexandria"}], "energy_above_that_mixture_meV_per_atom": 41}, "structure": {"cell": {"a": 5.302, "c": 6.966}, "sites": [["Rb", "1a", 0, 0, 0], ["Na", "2d", "1/3", "2/3", 0.4345], ["Rh", "1b", 0, 0, 0.5], ["H", "6i", 0.1447, 0.8553, 0.6434]], "relaxed_in": "r²SCAN", "before_relaxation": {"source": "a calculated one from the Alexandria database", "space_group": "P-3m1", "cell": {"a": 5.278, "c": 6.914}, "sites": [["Rb", "1a", 0, 0, 0], ["Na", "2d", "1/3", "2/3", 0.4288], ["Rh", "1b", 0, 0, 0.5], ["H", "6i", 0.1467, 0.8533, 0.6458]]}}, "notes_on_the_results": {"notes": ["Through its 9 H, Na shares faces with 3 Na and 3 Rh, and corners with 6 Na. Through its 6 H, Rh shares faces with 6 Na. That count leaves out Rb.", "No moments survive from a start with parallel spins.", "The band gap is indirect, from L to Γ. The least direct gap lies at Γ."]}, "run_times": {"relaxation_and_ground_state": ["The learned potential PET-MAD, first guess at the structure, which DFT may not use (10 atoms): 15 s on 4 vCPUs (Intel Xeon).", "r²SCAN single point, 2 runs (10 atoms): 3 s (72 k-points, spin-polarised) and 8 s (288 k-points) on 4 vCPUs.", "r²SCAN relaxation (10 atoms, 72 k-points, 4 steps): 14 s on 4 vCPUs (Intel Xeon).", "r²SCAN single point with band energies, 2 runs (10 atoms, 72 k-points): 8 s (bands at 11 k-points) and 11 s (bands at 60 k-points) on 4 vCPUs (Intel Xeon).", "Together these used 3.9 vCPU-minutes."]}}